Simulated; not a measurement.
{"formula": "Y5Si2Bi", "space_group": "I4/mcm", "property": "plasma frequency and Fermi velocity", "method": {"name": "r²SCAN", "program": "The DFT code and BoltzTraP2 26.3.1", "known_error": "In our tests on 28 metals, its plasma frequencies missed the measured ones by 13% in the median and were mostly too high, most of all in the magnets Fe and FeSn, at 1.7 and 2.6 times the measured."}, "notes": ["BoltzTraP2 interpolated the bands from 851 irreducible k-points. The sums over the Fermi surface are at 300 K, without spin–orbit coupling. The plasma frequency is Drude's, unscreened. All electrons are taken to have one mean free path λ, which isn't calculated. Correlations that make electrons heavier are left out.", "These are the figures of the magnetic order that is given, and can change much with that order."], "caution": "The crystal's structure or ground state is in some doubt; see the notes after the results.", "values": {"plasma_frequency_eV": 1.85, "rms_fermi_velocity_1e5_m_per_s": 2.28, "resistivity_times_mean_free_path_1e-16_ohm_m2": 35.4, "lowest_plasma_frequency_eV": 1.74, "highest_plasma_frequency_eV": 2.06, "resistivity_times_mean_free_path_along_best_axis_1e-16_ohm_m2": 29.2, "resistivity_times_mean_free_path_along_worst_axis_1e-16_ohm_m2": 39.5, "spin_polarisation_of_current_percent": 41}, "structure": {"cell": {"a": 7.852, "c": 13.687}, "sites": [["Y", "4c", 0, 0, 0], ["Y", "16l", 0.1562, 0.6562, 0.1383], ["Si", "8h", 0.3522, 0.8522, 0], ["Bi", "4a", 0, 0, 0.25]], "relaxed_in": "r²SCAN", "starting_structure": "a calculated one from the Alexandria database"}, "ground_state": {"method": "r²SCAN", "program": "dft", "energy_above_hull_meV_per_atom": 27, "magnetic_order": "ferromagnetic"}, "notes_on_the_results": {"notes": ["The plasma frequency is 1.74 eV in the ab plane and 2.06 along c, with a root mean square of 1.85.", "The resistivity times λ is 39.5 × 10⁻¹⁶ Ω m² in the ab plane and 29.2 along c, with a harmonic mean of 35.4.", "The mean plasma frequency is 1.56 eV for the majority spin and 1.01 eV for the minority spin, which add in squares. In these sums the two spins have 0.53 and 0.13 states per eV and atom, with root-mean-square velocities of 2.15 and 2.77 × 10⁵ m/s. With one relaxation time, the current's spin polarisation is 41%, in favour of the majority spin.", "The remaining notes are on the crystal's structure and ground state.", "DFT often gives a metal weak moments that the real one lacks, so this one's may not be real."]}, "run_times": {"this_property": ["r²SCAN single point with band energies, 10 runs (16 atoms, 245 k-points, spin-polarised): from 27 s (bands at 27 k-points) to 1.9 min (bands at 320 k-points) on 16 vCPUs (AMD EPYC), summing to 12 min.", "BoltzTraP2, band interpolation and Boltzmann transport, 5 runs (16 atoms): from 3 s (17 bands, 27 irreducible k-points) to 14 s (20 bands, 851 irreducible k-points) on 4 vCPUs (AMD EPYC), summing to 32 s.", "Together these used 3.3 vCPU-hours."]}}